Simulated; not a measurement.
{"subject": "Segregation of Ta in place of Al to the Σ3 (111)[1-10] symmetric tilt boundary of NiAl (CsCl type)", "series": ["Guests in place of Al at the Σ3 (111)[1-10] symmetric tilt boundary of NiAl (CsCl type), in which the guest changes", "Ta in place of Al at the grain boundaries of NiAl (CsCl type), in which the boundary changes"], "method": "Plane-wave PAW r²SCAN, at a cutoff of 480 eV, with no spin–orbit coupling, zero-point energy or entropy. The periodic cell has 128 sites and one guest for every 0.57 nm² of the boundary, 8.1 Å from its images. Its size is fixed, and its second boundary, whose atoms are held, is 13.6 Å away. The learned potential PET-MAD proposed forms at the boundary from 30 starts. r²SCAN relaxed 3 of those forms, mostly the likeliest to be lowest. The perfect crystal, in a cell of 128 sites, was searched likewise. Throughout, the perfect crystal included, the guest replaces one Al atom. It may prefer another sort of site, which isn't compared here. A guest beside a vacancy wasn't tried, and a large one may lie lower there. Relaxations ran to 0.015 eV/Å, looser than the program's default, on 6 k-points with a Gaussian smearing of 0.25 eV. Each energy is a single point on 35 k-points, at a smearing of 0.15 eV, with a search for lower electronic states, extrapolated to no smearing. In those the program solves a few k-points and interpolates to the rest, which isn't its default, and the search's trials take a coarser mesh. The other cells' meshes are about as dense. The other methods are such single points on r²SCAN's lowest structures, scaled to their own volume of NiAl: PBEsol (360 eV, lengths × 0.9993) and RPBE (360 eV, lengths × 1.0186). Neighbours are an element's atoms up to 1.25 times as far as its nearest. A segregation energy is a form's energy less that of the guest's lowest form in the perfect crystal, so a negative one means that the boundary binds it. Whether the guest would dissolve or precipitate isn't tested.", "known_errors": "In our tests on 6 cases in conducting compounds, twice the area moved the lowest segregation energy by 0.03 eV on average (3% of the mean size, and at most 0.05 eV), and the change in the work of separation by 0.02 eV on average (2% of the mean size, and at most 0.03 eV). Harder searches on other potentials found a form over 0.05 eV lower, in the bulk or at the boundary, in 1 of 20 random cases, and on the faces in 1 of 20. The wider cells were of NiAl, RuAl and TiN, the searches were in those, ZrN and TaN, and neither had a silicide or an antisite.", "lab_check": "Too few measurements could be compared to pass or fail our segregation energies in conducting compounds. Against the only one, a loosely measured free energy in NiAl, r²SCAN bound the guest too strongly, by 438% of the measured size.", "clean_boundary": {"method": "r²SCAN", "crystal": "CsCl type", "sigma": 3, "disorientation_deg": 60.0, "energy_J_m2": 0.834, "excess_volume_A": 0.34, "work_of_separation_J_m2": 3.69, "roomiest_hole_radius_A": 1.94, "roomiest_hole_radius_in_the_bulk_A": 1.6, "repeat_in_coincidence_cells": 1, "found_by": "A search of 665 trials on interatomic potentials, ranked by the learned PET-MAD, varied the grains' slide, the boundary's number of atoms and its repeat, at the crystal's composition. r²SCAN relaxed the lowest candidates, and this is the lowest of those that ended soundly, or the simplest that ties with it."}, "in_the_perfect_crystal": [{"form": "in place of Al", "r²SCAN": {"site_without_the_guest": {"neighbours": "8 Ni at a mean 2.48 Å and 6 Al at a mean 2.86 Å", "Voronoi_volume_A3": 11.7}, "guest_to_neighbours_A": {"Ni": [2.51, 2.51, 2.51, 2.51, 2.51, 2.51, 2.51, 2.51], "Al": [2.9, 2.9, 2.9, 2.9, 2.9, 2.9]}, "guest_Voronoi_volume_A3": 12.2, "largest_move_of_the_host_A": 0.04, "guest_Bader_charge_e": 1.15}}], "at_the_boundary": [{"form": "in place of Al, on the plane (the roomiest site)", "such_places_per_nm2": 7.04, "r²SCAN": {"site_without_the_guest": {"neighbours": "8 Ni at a mean 2.61 Å and 6 Al at a mean 2.93 Å", "Voronoi_volume_A3": 14.0}, "guest_to_neighbours_A": {"Ni": [2.6, 2.6, 2.6, 2.6, 2.6, 2.6, 2.62, 2.62], "Al": [2.97, 2.97, 2.97, 2.97, 2.97, 2.97]}, "guest_Voronoi_volume_A3": 14.2, "largest_move_of_the_host_A": 0.06, "guest_Bader_charge_e": 1.24, "segregation_energy_eV": -0.72}}, {"form": "in place of Al, 1.8 Å from the plane", "such_places_per_nm2": 14.08, "r²SCAN": {"site_without_the_guest": {"neighbours": "7 Ni at a mean 2.46 Å and 7 Al at a mean 3.01 Å", "Voronoi_volume_A3": 12.8}, "guest_to_neighbours_A": {"Ni": [2.43, 2.43, 2.43, 2.54, 2.54, 2.54, 2.62], "Al": [2.92, 2.92, 2.92, 3.03, 3.03, 3.03, 3.34]}, "guest_Voronoi_volume_A3": 13.4, "largest_move_of_the_host_A": 0.1, "guest_Bader_charge_e": 1.12, "segregation_energy_eV": -0.52}}, {"form": "in place of Al, 3.5 Å from the plane (the tightest site)", "such_places_per_nm2": 14.08, "r²SCAN": {"site_without_the_guest": {"neighbours": "8 Ni at a mean 2.47 Å and 6 Al at a mean 2.88 Å", "Voronoi_volume_A3": 11.6}, "guest_to_neighbours_A": {"Ni": [2.37, 2.49, 2.49, 2.5, 2.51, 2.53, 2.53, 2.53], "Al": [2.89, 2.89, 2.9, 2.94, 2.94, 2.94]}, "guest_Voronoi_volume_A3": 12.1, "largest_move_of_the_host_A": 0.08, "guest_Bader_charge_e": 1.14, "segregation_energy_eV": 0.11}}], "lowest_form": {"segregation_energy_eV": {"r²SCAN": -0.72, "PBEsol": -0.66, "RPBE": -0.59}, "agreement": "The methods agree on the sign. In r²SCAN, PBEsol and RPBE the boundary binds the guest. They span 0.13 eV, or 18% of the largest."}, "cohesion": {"method": "The cell is parted at the weakest cut that was found for the clean boundary (others may be as weak) by 13 Å of vacuum, with a dipole correction, and relaxed. The change in the work of separation is the guest's energy on the faces less that in its lowest form at the boundary (Rice and Wang's measure), so a positive one strengthens it and a negative one embrittles it. This is ideal brittle parting, with no plasticity, and it matters only as far as the guest gathers there. r²SCAN relaxed 4 of the potential's forms on the faces.", "lab_check": "Too few measurements could be compared to pass or fail our changes to cohesion in conducting compounds. r²SCAN had the right sign for 0 of 2 guests that mechanical tests find to strengthen NiAl's boundaries, or for 2 of 2 with the guest left where the cut finds it. No other compound was checked.", "doubts": ["Some of these results are doubtful; see the notes after them."], "with_the_guest_in_its_lowest_form_on_or_just_under_either_face": {"form": "in place of Al, 1.4 Å beneath the outermost plane of a face that ends in Al", "r²SCAN": {"site_without_the_guest": {"neighbours": "7 Ni at a mean 2.48 Å and 6 Al at a mean 2.86 Å", "Voronoi_volume_A3": 13.1}, "guest_to_neighbours_A": {"Ni": [2.44, 2.44, 2.44, 2.6, 2.6, 2.6, 2.63], "Al": [2.81, 2.81, 2.81, 3.03, 3.03, 3.03]}, "guest_Voronoi_volume_A3": 14.3, "largest_move_of_the_host_A": 0.13, "guest_Bader_charge_e": 1.08, "change_in_work_function_eV": -0.17, "segregation_energy_eV": -0.62}, "change_in_work_of_separation_eV_per_guest": {"r²SCAN": 0.09, "PBEsol": 0.1, "RPBE": 0.06}, "at_this_coverage": {"r²SCAN": {"J_m2": 0.03, "percent_of_the_clean_work": 0.7}}, "agreement": "The methods agree on the sign. In r²SCAN, PBEsol and RPBE it raises the work of separation of the boundary. They span 0.04 eV, or 40% of the largest."}, "with_the_guest_left_where_that_cut_finds_it": {"form": "in place of Al, in the outermost plane of a face that ends in Al", "r²SCAN": {"site_without_the_guest": {"neighbours": "4 Ni at a mean 2.48 Å and 3 Al at a mean 2.79 Å"}, "guest_to_neighbours_A": {"Ni": [2.41, 2.46, 2.46, 2.46], "Al": [2.91, 2.91, 2.91]}, "largest_move_of_the_host_A": 0.14, "guest_Bader_charge_e": 0.95, "change_in_work_function_eV": -0.63, "segregation_energy_eV": 0.5}, "change_in_work_of_separation_eV_per_guest": {"r²SCAN": 1.22, "PBEsol": 1.3, "RPBE": 1.19}, "at_this_coverage": {"r²SCAN": {"J_m2": 0.34, "percent_of_the_clean_work": 9.3}}, "agreement": "The methods agree on the sign. In r²SCAN, PBEsol and RPBE it raises the work of this parting, which isn't the easiest. They span 0.11 eV, or 8% of the largest."}, "notes_on_the_results": {"doubts": ["So its faces are metastable, and the value of a guest that disturbs them is unsure by up to about 0.7 eV."]}}, "structure": {"about": "The lowest form at the boundary, relaxed in r²SCAN, in Å, from the guest outwards. The boundary is normal to z.", "cell": [[8.1, 0.0, 0.0], [4.05, 7.015, 0.0], [0.0, 0.0, 27.127]], "atoms": "Ta 0.00 0.00 0.00; Ni 2.00 1.16 1.19; Ni 2.00 1.16 -1.19; Ni 0.00 -2.31 1.19; Ni -2.00 1.16 1.19; Ni -2.00 1.16 -1.19; Ni 0.00 -2.31 -1.19; Ni 0.00 0.00 -2.62; Ni 0.00 0.00 2.62; Al 0.00 2.35 -1.81; Al 2.04 -1.18 -1.81; Al 2.04 -1.18 1.81; Al 0.00 2.35 1.81; Al -2.04 -1.18 -1.81; Al -2.04 -1.18 1.81; Al -2.05 -3.50 0.00; Al -4.05 -0.03 0.00; Al 2.01 1.16 -3.54; Al 2.01 1.16 3.54; Al -2.02 1.16 -3.54; Al -2.02 1.16 3.54; Al 0.00 -2.33 -3.54; Al 0.00 -2.33 3.54; Ni 4.05 0.02 2.60; Ni 2.04 3.50 2.60; Ni 4.05 0.02 -2.60; Ni 2.04 3.50 -2.60; Ni -4.05 -2.34 -1.19; Ni -4.05 -2.34 1.19; Ni 2.02 -1.17 4.33; Ni 2.02 -1.17 -4.33; Ni 0.00 2.34 -4.34; Ni 0.00 2.34 4.34; Ni -2.03 -1.17 -4.34; Ni -2.03 -1.17 4.34; Al 4.05 2.34 1.76; Al 4.05 2.34 -1.76; Al 0.00 0.00 -5.14; Al 0.00 0.00 5.14; Al -4.05 -2.34 -3.54; Al -4.05 -2.34 3.54; Ni 4.05 2.34 -4.27; Ni 4.05 2.34 4.27; Ni 2.02 1.17 -5.99; Ni 2.02 1.17 5.99; Ni -2.03 1.17 5.99; Ni -2.03 1.17 -5.99; Ni -0.01 -2.34 -5.99; Ni -0.01 -2.34 5.99; Al 2.02 3.50 -5.13; Al 2.02 3.50 5.13; Al 4.05 0.00 5.13; Al 4.05 0.00 -5.13; Al -6.05 -3.49 0.00; Al 2.02 -1.17 -6.80; Al 2.02 -1.17 6.80; Al -0.01 2.34 -6.80; Al -0.01 2.34 6.80; Al -2.03 -1.17 6.80; Al -2.03 -1.17 -6.80; Ni 6.06 3.50 2.60; Ni 6.06 3.50 -2.60; Ni -4.05 -2.34 -5.99; Ni -4.05 -2.34 5.99; Ni 0.00 0.00 -7.61; Ni 0.00 0.00 7.61; Al 4.05 2.34 -6.79; Al 4.05 2.34 6.79; Ni 4.04 0.00 -7.59; Ni 4.04 0.00 7.59; Ni 2.02 3.50 -7.59; Ni 2.02 3.50 7.59; Al 6.07 3.50 -5.13; Al 6.07 3.50 5.13; Al 2.02 1.17 -8.46; Al 2.02 1.17 8.46; Al -2.03 1.17 -8.46; Al -2.03 1.17 8.46; Al -0.01 -2.34 8.46; Al -0.01 -2.34 -8.46; Ni -0.01 2.33 9.28; Ni 2.02 -1.17 -9.28; Ni -0.01 2.33 -9.28; Ni 2.02 -1.17 9.28; Ni -2.03 -1.17 9.28; Ni -2.03 -1.17 -9.28; Al -4.06 -2.34 -8.46; Al -4.06 -2.34 8.46; Al -0.01 0.00 -10.05; Al -0.01 0.00 10.05; Ni 6.07 3.50 7.59; Ni 6.07 3.50 -7.59; Ni 4.04 2.33 -9.28; Ni 4.04 2.33 9.28; Al 2.02 3.50 -10.04; Al 4.04 0.00 -10.04; Al 4.04 0.00 10.04; Al 2.02 3.50 10.04; Ni 2.02 1.16 -10.99; Ni 2.02 1.16 10.99; Ni -2.03 1.16 10.99; Ni -2.03 1.16 -10.99; Ni -0.01 -2.34 -10.99; Ni -0.01 -2.34 10.99; Ni -4.06 -2.34 -10.98; Ni -4.06 -2.34 10.98; Al -0.01 2.33 -11.80; Al -0.01 2.33 11.80; Al 2.01 -1.18 -11.80; Al 2.01 -1.18 11.80; Al -2.04 -1.18 -11.80; Al -2.04 -1.18 11.80; Al 6.07 3.50 -10.04; Al 6.07 3.50 10.04; Ni -0.01 -0.01 -12.38; Ni -0.01 -0.01 12.38; Al 4.04 2.33 -11.80; Al 4.04 2.33 11.80; Ni 2.01 3.50 -12.38; Ni 2.01 3.50 12.38; Ni 4.04 -0.01 -12.38; Ni 4.04 -0.01 12.38; Al 2.01 1.16 -13.56; Al -2.04 1.16 -13.56; Al -0.01 -2.34 -13.56; Ni 6.06 3.50 -12.38; Ni 6.06 3.50 12.38; Al -4.06 -2.34 -13.56"}, "run_times": ["relaxations with the learned potential PET-MAD, which propose the guest's sites, 3 runs (128 atoms): 56 to 93 s each on 16 vCPUs (AMD EPYC).", "r²SCAN relaxation, 13 runs (128 atoms): 86 to 1,080 s each on 8 vCPUs (AMD EPYC, Intel Xeon).", "r²SCAN single point, with a search for lower electronic states, in the DFT code, 2 runs (128 atoms): 30 to 42 s each on one H200.", "PBEsol stresses of the perfect crystal, for its lattice, in the DFT code (2 atoms): 5 s on 16 vCPUs (AMD EPYC).", "PBEsol single point, with a search for lower electronic states, in the DFT code (128 atoms): 27 s on one H200.", "PBEsol single point, with a search for lower electronic states, in the DFT code, 6 runs (128 atoms): 56 to 961 s each on 16 vCPUs (AMD EPYC, Intel Xeon).", "RPBE stresses of the perfect crystal, for its lattice, in the DFT code (2 atoms): 7 s on 16 vCPUs (AMD EPYC).", "RPBE single point, with a search for lower electronic states, in the DFT code (128 atoms): 19 s on one H100.", "RPBE single point, with a search for lower electronic states, in the DFT code, 6 runs (128 atoms): 88 to 1,103 s each on 16 vCPUs (AMD EPYC, Intel Xeon).", "r²SCAN single point, with a search for lower electronic states, in the DFT code, 7 runs (128 atoms): 340 to 1,993 s each on 16 vCPUs (AMD EPYC, Intel Xeon)."]}